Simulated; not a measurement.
{"material": "P6₃/mmc Ho(0001) on I4/mcm W₅Si₃(110)", "family": "joints between two conductors", "design": {"substrate": "W5Si3", "film": "Ho", "fit": 1}, "method": "One abrupt interface between two stoichiometric slabs in vacuum, at 0 K, with the film strained to the substrate. Indices are on the axes of each space group's standard setting. Each crystal was relaxed beforehand in r²SCAN+rVV10 in VASP. The learned potential PET-MAD ranked its faces and endings, and with D3 chose the arrangement, and but for magnetic metals and some other magnets set the film's thinning and inner displacements and each slab's far face, which DFT holds as they are. r²SCAN+rVV10 in our DFT code (PAW, 480 eV, dipole correction) relaxed up to 6 Å on each side of the interface, and the same atoms of each slab alone, for up to three pairs of endings. The values are those of the pair with the highest work of separation less the cost of its two cuts, which is the potential's less what the bare slabs gain in DFT.", "check_against_measurements": {"summary": "The works were compared with published values for 30 pairs. The 6 pairs of solid elements, whose values rest on estimated surface energies, were 0.27 J/m² off (root mean square), but the 24 of a metal on a carbide, nitride or boride, mostly measured as liquid drops and then raised by 28% (the median by which the solid metals' calculated surface energies exceed their liquids' measured surface tensions), were 1.3 J/m² too high on average, and their differences hardly beat predicting none (1.15 against 1.26 J/m²). The work functions of 41 faces, nearly all of elements, were 0.31 eV off, and 0.11 eV too low on average. Works between other compounds, and the distance, are unchecked. About a fifth of the library was added after this comparison: most of its magnets, ordered alloys and semimetals, every crystal of over 24 atoms, and those with Pr, Nd or a noble gas.", "properties": {"work of separation": {"bar": "missed, with an error in a change of 1.18 J/m², against a bar of 0.45 and 1.44 for predicting no change", "least_change_taken_as_resolved": "1.45 J/m²"}, "contact potential": {"bar": "missed, with an error in a change of 0.41 eV, against a bar of 0.30 and 0.82 for predicting no change", "least_change_taken_as_resolved": "0.45 eV"}}}, "known_limit": "Where our DFT code holds a lanthanide's 4f shell in the core, it uses pslibrary's PAW files with an added f projector. That projector was set by agreement with VASP, so a repeat in VASP isn't wholly independent.", "warnings": ["The 4f electrons of Ho are held in the core, as for a trivalent atom, by pslibrary's PAW files with an added f projector that was set by agreement with VASP.", "Nothing tests how far the two crystals would react in time, or whether this interface could be grown. Other faces, endings or oxygen contents can give very different values."], "caution": "Some of these results are doubtful; see the notes after them.", "substrate": {"formula": "W5Si3", "space_group": "I4/mcm", "lattice_lengths_A": [9.595, 9.595, 4.925], "face": "(110)", "cells_in_the_ending": 1, "outer_planes_before_relaxing": "W₂Si, W₂ at 1.0 Å, W₂Si₂ at 2.4 Å", "on_the_relaxed_bare_face": "each element's outermost atom lies at a depth of 0.0 Å for Si and 0.3 Å for W", "bare_work_function_eV": 4.7}, "film": {"formula": "Ho", "space_group": "P6_3/mmc", "lattice_lengths_A": [3.595, 3.595, 5.544], "face": "(0001)", "cells_in_the_ending": 1, "outer_planes_before_relaxing": "Ho, Ho at 2.8 Å", "note": "The lattice lengths are the unstrained crystal's, and the bare levels the strained film's.", "bare_work_function_eV": 3.37}, "fit": "12 cells of Ho(0001) on 4 of W₅Si₃(110), with [11-20] along [1-1-1], in 133.7 Å² and 188 atoms; the film is strained by +1.2% and −1.7% in the plane and +0.3% along its normal", "values": {"work_of_separation_J_per_m2": 3.65, "shortest_distance_across_A": 2.83, "contact_potential_eV": -1.33}, "standard_errors": {"work_of_separation_J_per_m2": 0.05, "contact_potential_eV": 0.14, "shortest_distance_across_A": 0.03}, "definitions": {"work_of_separation_J_per_m2": "The energy to part the interface into two relaxed slabs, with the film still strained.", "shortest_distance_across_A": "The shortest distance between an atom of the substrate and one of the film.", "contact_potential_eV": "The film's work function less the substrate's, on the bare faces that join.", "standard_errors": "Rough allowances for tied endings, a field in a slab, charge in r²SCAN's bands or a semimetal's gap on the k-mesh. They aren't statistical, and leave out the method's own error."}, "search": ["the learned potential PET-MAD, with D3's dispersion, relaxed 30 placings of 3 pairs of endings, and has a work of separation of 3.50 J/m² for this one", "W₅Si₃ ends, before relaxing and in one cell of its face, in W₂Si, W₂ at 1.0 Å, W₂Si₂ at 2.4 Å", "Ho ends, before relaxing and in one cell of its face, in Ho, Ho at 2.8 Å", "the potential has no spin, and was given Y in place of Ho"], "other_endings": ["in the same DFT with W₅Si₃ ending in Si, W₂Si at 1.0 Å, W₂ at 2.0 Å (the cut goes through a plane of Si₂, and leaves it partly filled, with Si), which ranks 0.16 J/m² behind: contact potential −1.60 eV and work of separation 3.55 J/m², with a bare work function of 4.97 eV for W₅Si₃ and Ho–Si nearest across (its joined cell's furthest atom, of Ho, moved 1.38 Å; less sure, for a rearranged joined cell)", "in the same DFT with W₅Si₃ ending in Si₂, W₂Si at 1.0 Å, W₂ at 2.0 Å, which ranks 0.44 J/m² behind: contact potential −1.46 eV and work of separation 3.23 J/m², with a bare work function of 4.83 eV for W₅Si₃ and Ho–Si nearest across (its joined cell's furthest atom, of Ho, moved 1.02 Å)", "another pair of endings ties with the first, in this ranking or in the potential's alone, so its values could have come first"], "bonding": "shortest distance across 2.83 Å (Ho–Si, the film's atom first); contacts within 1.17 times their covalent radii and 0.7 Å of both atoms' shortest: Ho–Si 9.0 per nm² at 2.83–3.21 Å, Ho–W 22.4 per nm² at 2.88–3.66 Å", "structure": {"cell_A": [[-2.463, 6.785, 0.0], [-17.239, -6.785, 0.0], [0.0, 0.0, 40.32]], "symbols": "Si Si W W Si W W W W Si Si W W Si W W Si Si W W Si W W W W Si Si W W Si W W Si Si W W Si W W W W Si Si W W Si W W Si Si W W Si W W W W Si Si W W Si W W Si Si W W Si W W W W Si Si W W Si W W Si Si W W Si W W W W Si Si W W Si W W Si Si W W Si W W W W Si Si W W Si W W Si Si W W Si W W W W Si Si W W Si W W Ho Ho Ho Ho Ho Ho Ho Ho Ho Ho Ho Ho Ho Ho Ho Ho Ho Ho Ho Ho Ho Ho Ho Ho Ho Ho Ho Ho Ho Ho Ho Ho Ho Ho Ho Ho Ho Ho Ho Ho Ho Ho Ho Ho Ho Ho Ho Ho Ho Ho Ho Ho Ho Ho Ho Ho Ho Ho Ho Ho", "substrate_atoms": 128, "positions_from_the_learned_potential_A": [[-13.55, 0.01, 6.96], [-11.09, 0.0, 6.96], [-7.39, -2.02, 8.07], [-9.85, 2.03, 8.07], [-9.85, -3.39, 8.06], [-12.31, 1.05, 9.01], [-9.85, -1.05, 9.01], [-8.62, 3.39, 10.45], [-8.62, -3.39, 10.44], [-7.38, -1.1, 10.4], [-9.85, 1.1, 10.4], [-9.85, -1.0, 11.77], [-12.31, 1.0, 11.77], [-9.85, -3.39, 12.68], [-9.85, 2.03, 12.8], [-7.39, -2.03, 12.8], [-11.08, 0.0, 13.8], [-13.54, -0.0, 13.8], [-9.85, -2.03, 14.8], [-12.31, 2.03, 14.79], [-9.85, 3.39, 14.9], [-9.85, 1.01, 15.84], [-7.38, -1.0, 15.85], [-8.61, -3.37, 17.16], [-8.63, 3.38, 17.16], [-9.84, -1.09, 17.19], [-12.27, 1.12, 17.17], [-7.37, -0.98, 18.61], [-9.88, 0.98, 18.6], [-9.84, 3.39, 19.51], [-12.3, 2.0, 19.48], [-9.86, -2.1, 19.47], [-8.62, 0.01, 6.96], [-6.16, 0.0, 6.96], [-4.93, 4.76, 8.07], [-4.92, 2.03, 8.07], [-7.39, 3.39, 8.06], [-7.39, 1.05, 9.01], [-4.92, -1.05, 9.01], [-3.69, 3.39, 10.45], [-6.16, 3.39, 10.44], [-4.92, 5.69, 10.4], [-4.92, 1.1, 10.4], [-4.92, -1.0, 11.77], [-7.39, 1.0, 11.77], [-7.39, 3.39, 12.68], [-4.93, 2.03, 12.8], [-4.93, 4.76, 12.8], [-6.16, 0.0, 13.8], [-8.62, -0.0, 13.8], [-7.39, 4.75, 14.8], [-7.38, 2.03, 14.8], [-4.93, 3.39, 14.92], [-4.91, 1.01, 15.84], [-4.93, 5.78, 15.83], [-6.14, 3.38, 17.21], [-3.7, 3.41, 17.2], [-4.96, -1.11, 17.18], [-7.39, 1.09, 17.19], [-4.96, 5.77, 18.45], [-4.85, 1.03, 18.52], [-4.94, 3.43, 19.74], [-7.39, 2.11, 19.48], [-7.41, 4.82, 19.48], [-3.7, 0.01, 6.96], [-1.24, 0.0, 6.96], [-17.24, -2.02, 8.07], [-17.24, -4.76, 8.07], [-2.47, 3.39, 8.06], [-2.46, 1.05, 9.01], [-2.46, 5.73, 9.01], [-16.01, -3.39, 10.45], [-18.47, -3.39, 10.44], [-17.24, -1.1, 10.4], [-17.24, -5.69, 10.4], [-2.46, 5.78, 11.77], [-2.46, 1.0, 11.77], [-2.46, 3.39, 12.68], [-17.24, -4.76, 12.8], [-17.24, -2.03, 12.8], [-1.23, 0.0, 13.8], [-3.69, 0.0, 13.8], [-2.47, 4.76, 14.79], [-2.47, 2.03, 14.79], [-17.24, -3.4, 14.89], [-17.25, -5.79, 15.83], [-17.23, -1.01, 15.84], [-18.46, -3.37, 17.15], [-16.02, -3.42, 17.15], [-2.43, 5.67, 17.18], [-2.45, 1.13, 17.17], [-17.21, -0.99, 18.68], [-17.3, -5.82, 18.54], [-17.22, -3.46, 19.5], [-2.46, 2.06, 19.49], [-2.43, 4.74, 19.5], [-18.47, 0.01, 6.96], [-16.01, 0.0, 6.96], [-12.32, -2.02, 8.07], [-12.31, -4.76, 8.07], [-14.78, -3.39, 8.06], [-14.78, -5.73, 9.01], [-14.78, -1.05, 9.01], [-11.08, -3.39, 10.45], [-13.54, -3.39, 10.44], [-12.31, -1.1, 10.4], [-14.78, 1.1, 10.4], [-14.77, -1.0, 11.77], [-14.78, -5.79, 11.77], [-14.78, -3.39, 12.68], [-12.31, -4.76, 12.8], [-12.31, -2.03, 12.8], [-16.01, 0.0, 13.8], [-18.47, 0.0, 13.8], [-14.77, -2.03, 14.79], [-14.77, -4.76, 14.79], [-12.31, -3.4, 14.91], [-14.77, 1.0, 15.83], [-12.32, -1.01, 15.83], [-13.53, -3.42, 17.19], [-11.09, -3.37, 17.19], [-14.82, -1.14, 17.17], [-14.81, -5.72, 17.18], [-12.37, -1.03, 18.48], [-14.71, 1.01, 18.46], [-12.29, -3.41, 19.72], [-14.72, -4.72, 19.45], [-14.77, -2.04, 19.48], [-8.36, -1.89, 33.36], [-9.93, -0.52, 30.6], [-8.36, -1.87, 27.72], [-9.96, -0.64, 24.68], [-7.82, -1.55, 21.67], [-11.85, -1.32, 33.36], [-13.42, 0.04, 30.6], [-11.85, -1.31, 27.72], [-13.45, 0.07, 24.63], [-11.97, -0.7, 21.36], [-9.59, 1.5, 33.36], [-11.16, 2.87, 30.6], [-9.59, 1.52, 27.72], [-10.99, 2.84, 24.91], [-9.5, 1.52, 21.73], [-13.08, 2.07, 33.36], [-12.19, -3.35, 30.6], [-13.08, 2.09, 27.72], [-12.21, -3.3, 25.02], [-10.42, -3.75, 22.24], [-14.1, -4.15, 33.36], [-15.68, -2.79, 30.6], [-14.11, -4.13, 27.72], [-15.81, -2.68, 25.01], [-14.17, -3.27, 22.22], [-17.59, -3.58, 33.36], [-1.93, 4.56, 30.6], [-17.6, -3.57, 27.72], [-1.93, 4.75, 24.97], [-17.38, -1.87, 21.83], [-15.34, -0.76, 33.36], [-16.91, 0.61, 30.6], [-15.34, -0.74, 27.72], [-16.92, 0.73, 24.66], [-15.12, 0.56, 21.31], [-18.82, -0.19, 33.36], [-0.7, 1.17, 30.6], [-18.83, -0.17, 27.72], [-0.75, 1.34, 24.71], [-16.68, -5.69, 21.48], [-2.61, 0.37, 33.36], [-4.18, 1.74, 30.6], [-2.61, 0.39, 27.72], [-4.23, 1.65, 24.89], [-2.25, -0.54, 21.33], [-6.1, 0.94, 33.36], [-7.67, 2.3, 30.6], [-6.1, 0.96, 27.72], [-7.65, 2.1, 24.91], [-5.38, 0.71, 21.44], [-3.84, 3.77, 33.36], [-5.42, 5.13, 30.6], [-3.85, 3.78, 27.72], [-5.33, 5.12, 24.87], [-3.09, 3.23, 22.19], [-7.33, 4.33, 33.36], [-6.44, -1.09, 30.6], [-7.33, 4.35, 27.72], [-6.39, -1.17, 24.82], [-6.89, 3.79, 22.2]], "relaxed_positions_A": [[-13.55, 0.01, 6.96], [-11.09, 0.0, 6.96], [-7.39, -2.02, 8.07], [-9.85, 2.03, 8.07], [-9.85, -3.39, 8.06], [-12.31, 1.05, 9.01], [-9.85, -1.05, 9.01], [-8.62, 3.39, 10.45], [-8.62, -3.39, 10.44], [-7.38, -1.1, 10.4], [-9.85, 1.1, 10.4], [-9.85, -1.0, 11.77], [-12.31, 1.0, 11.77], [-9.85, -3.39, 12.68], [-9.85, 2.03, 12.8], [-7.39, -2.03, 12.8], [-11.08, 0.0, 13.8], [-13.54, 0.0, 13.8], [-9.86, -2.03, 14.8], [-12.3, 2.04, 14.8], [-9.84, 3.4, 14.9], [-9.86, 1.01, 15.86], [-7.37, -1.0, 15.87], [-8.6, -3.36, 17.17], [-8.63, 3.37, 17.18], [-9.81, -1.1, 17.17], [-12.26, 1.13, 17.16], [-7.34, -0.9, 18.67], [-9.92, 0.91, 18.65], [-9.85, 3.39, 19.5], [-12.3, 2.06, 19.47], [-9.88, -2.04, 19.46], [-8.62, 0.01, 6.96], [-6.16, 0.0, 6.96], [-4.93, 4.76, 8.07], [-4.92, 2.03, 8.07], [-7.39, 3.39, 8.06], [-7.39, 1.05, 9.01], [-4.92, -1.05, 9.01], [-3.69, 3.39, 10.45], [-6.16, 3.39, 10.44], [-4.92, 5.69, 10.4], [-4.92, 1.1, 10.4], [-4.92, -1.0, 11.77], [-7.39, 1.0, 11.77], [-7.39, 3.39, 12.68], [-4.93, 2.03, 12.8], [-4.93, 4.76, 12.8], [-6.16, 0.0, 13.8], [-8.62, 0.0, 13.8], [-7.39, 4.75, 14.81], [-7.37, 2.03, 14.8], [-4.92, 3.39, 14.92], [-4.93, 1.0, 15.86], [-4.92, 5.78, 15.85], [-6.14, 3.38, 17.23], [-3.71, 3.41, 17.23], [-4.97, -1.13, 17.18], [-7.41, 1.11, 17.17], [-4.96, 5.79, 18.46], [-4.85, 1.0, 18.52], [-4.96, 3.42, 19.75], [-7.38, 2.05, 19.46], [-7.42, 4.76, 19.49], [-3.7, 0.01, 6.96], [-1.24, 0.0, 6.96], [-17.24, -2.02, 8.07], [-17.24, -4.76, 8.07], [-2.47, 3.39, 8.06], [-2.46, 1.05, 9.01], [-2.46, 5.73, 9.01], [-16.01, -3.39, 10.45], [-18.47, -3.39, 10.44], [-17.24, -1.1, 10.4], [-17.24, -5.69, 10.4], [-2.46, 5.78, 11.77], [-2.46, 1.0, 11.77], [-2.46, 3.39, 12.68], [-17.24, -4.76, 12.8], [-17.24, -2.03, 12.8], [-1.23, 0.0, 13.8], [-3.69, 0.0, 13.8], [-2.48, 4.75, 14.8], [-2.46, 2.03, 14.81], [-17.24, -3.39, 14.9], [-17.26, -5.78, 15.86], [-17.23, -1.01, 15.86], [-18.46, -3.36, 17.17], [-16.02, -3.41, 17.17], [-2.42, 5.67, 17.17], [-2.45, 1.15, 17.18], [-17.19, -0.89, 18.7], [-17.33, -5.86, 18.58], [-17.22, -3.42, 19.49], [-2.45, 2.1, 19.49], [-2.47, 4.76, 19.47], [-18.47, 0.01, 6.96], [-16.01, 0.0, 6.96], [-12.32, -2.02, 8.07], [-12.31, -4.76, 8.07], [-14.78, -3.39, 8.06], [-14.78, -5.73, 9.01], [-14.78, -1.05, 9.01], [-11.08, -3.39, 10.45], [-13.54, -3.39, 10.44], [-12.31, -1.1, 10.4], [-14.78, 1.1, 10.4], [-14.77, -1.0, 11.77], [-14.78, -5.79, 11.77], [-14.78, -3.39, 12.68], [-12.31, -4.76, 12.8], [-12.31, -2.03, 12.8], [-16.01, 0.0, 13.8], [-18.47, 0.0, 13.8], [-14.78, -2.04, 14.81], [-14.77, -4.76, 14.8], [-12.31, -3.39, 14.91], [-14.77, 1.01, 15.84], [-12.31, -1.01, 15.84], [-13.53, -3.41, 17.22], [-11.09, -3.38, 17.21], [-14.83, -1.14, 17.17], [-14.81, -5.69, 17.17], [-12.38, -1.0, 18.48], [-14.7, 1.0, 18.47], [-12.3, -3.4, 19.74], [-14.73, -4.79, 19.46], [-14.77, -2.08, 19.47], [-8.39, -1.95, 33.12], [-9.97, -0.58, 30.36], [-8.39, -1.93, 27.48], [-9.98, -0.67, 24.55], [-7.85, -1.53, 21.67], [-11.88, -1.38, 33.12], [-13.45, -0.02, 30.36], [-11.88, -1.36, 27.48], [-13.46, 0.06, 24.57], [-11.98, -0.73, 21.35], [-9.62, 1.45, 33.12], [-11.2, 2.81, 30.36], [-9.63, 1.46, 27.48], [-10.95, 2.83, 24.75], [-9.48, 1.49, 21.67], [-13.11, 2.01, 33.12], [-12.22, -3.41, 30.36], [-13.12, 2.03, 27.48], [-12.23, -3.3, 24.87], [-10.41, -3.76, 22.2], [-14.14, -4.21, 33.12], [-15.71, -2.85, 30.36], [-14.14, -4.19, 27.48], [-15.88, -2.72, 24.82], [-14.2, -3.23, 22.18], [-17.63, -3.64, 33.12], [-1.96, 4.51, 30.36], [-17.63, -3.63, 27.48], [-1.91, 4.73, 24.85], [-17.46, -1.72, 21.73], [-15.37, -0.82, 33.12], [-16.94, 0.55, 30.36], [-15.37, -0.8, 27.48], [-16.94, 0.73, 24.54], [-15.09, 0.59, 21.3], [-18.86, -0.25, 33.12], [-0.73, 1.11, 30.36], [-18.86, -0.23, 27.48], [-0.79, 1.28, 24.66], [-16.75, -5.55, 21.51], [-2.65, 0.31, 33.12], [-4.22, 1.68, 30.36], [-2.65, 0.33, 27.48], [-4.23, 1.61, 24.76], [-2.26, -0.62, 21.32], [-6.14, 0.88, 33.12], [-7.71, 2.24, 30.36], [-6.14, 0.9, 27.48], [-7.64, 2.03, 24.79], [-5.39, 0.74, 21.43], [-3.88, 3.71, 33.12], [-5.45, 5.07, 30.36], [-3.88, 3.72, 27.48], [-5.31, 5.07, 24.74], [-3.06, 3.2, 22.18], [-7.37, 4.27, 33.12], [-6.48, -1.15, 30.36], [-7.37, 4.29, 27.48], [-6.35, -1.18, 24.73], [-6.94, 3.8, 22.2]], "largest_force_eV_per_A": 0.074}, "notes_on_the_results": {"warnings": ["The joined cell has rearranged, moving an atom of Ho in Ho by 1.9 Å, and another search could end elsewhere."]}, "run_times": ["structure search with the learned potential PET-MAD and D3 (188 atoms): 393 s on 16 vCPUs (AMD EPYC).", "r²SCAN+rVV10 relaxation of a slab in our DFT code, 7 runs (60 to 188 atoms): 180 to 1,214 s each on 16 vCPUs (AMD EPYC, Intel Xeon).", "r²SCAN+rVV10 single point of a slab in our DFT code, 3 runs (188 atoms): 387 to 702 s each on 60 vCPUs (Intel Xeon).", "r²SCAN+rVV10 single point of a slab in our DFT code, 4 runs (60 to 128 atoms): 145 to 228 s each on 16 vCPUs (AMD EPYC, Intel Xeon)."]}